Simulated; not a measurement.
{"formula": "CsCoSbCl6", "space_group": "P312", "property": "refractive index and optical absorption", "method": {"name": "r²SCAN+U+rVV10 by independent particles, moved to HSE06's gap, without excitons, local fields, phonons or spin–orbit coupling", "program": "dft", "known_error": "We have no test on magnets, and in our tests on 54 other crystals with direct gaps over 1.2 eV, it missed the refractive index measured below the gap by 3% on average."}, "notes": ["In a magnet one shift for all transitions is crude, and those within an ion's own shell, which colour many such crystals, are missing. If p, d or f levels of Sb form a band edge, spin–orbit coupling mixes them, which can brighten a weak or forbidden transition, though not one that parity forbids, and can shrink the spread between polarisations.", "The onsets share the error of HSE06's gap. In our tests on 44 magnetic insulators of 3d metals, HSE06 missed the measured gap, mostly an edge of absorption, by 0.7 eV on average, and was usually too wide.", "Coordinates of k are in the reciprocal axes of the conventional cell.", "The remaining notes are on the crystal's structure and ground state.", "In our tests on five chlorides and bromides, the gap in r²SCAN with a U was up to 1.5 eV too narrow.", "r²SCAN+U+rVV10 can choose the wrong magnetic order, or give one to a crystal that really has none."], "caution": "Some of these results are doubtful; see the notes after them.", "values": {"refractive_index_at_long_wavelengths": 1.83, "electronic_permittivity": 3.34, "refractive_index_at_589_nm": 1.88, "refractive_index_at_589_nm_by_polarisation": {"across c": 1.9, "along c": 1.85}, "birefringence_at_long_wavelengths": 0.046, "birefringence_at_589_nm": 0.056, "abbe_number": 19, "onset_of_direct_absorption_at_1_per_μm_eV": 3.48, "onset_above_band_gap_eV": 0.0, "onset_of_direct_absorption_at_10_per_μm_eV": 3.49, "direct_absorption_at_589_nm_per_μm": 0, "efficiency_of_an_ideal_solar_cell_0.5_μm_thick_by_direct_absorption_percent": 0.9}, "structure": {"cell": {"a": 6.618, "c": 7.747}, "sites": [["Cs", "1a", 0, 0, 0], ["Co", "1d", "1/3", "2/3", 0.5], ["Sb", "1f", "2/3", "1/3", 0.5], ["Cl", "6l", 0.0229, 0.3743, 0.6858]], "relaxed_in": "r²SCAN+U+rVV10 (U = 2.3 eV on Co)", "starting_structure": "a calculated one from the Alexandria database"}, "ground_state": {"method": "r²SCAN+U+rVV10", "program": "dft", "energy_above_hull_meV_per_atom": 72, "magnetic_order": "ferromagnetic", "kind_of_order_is_decided_in_this_method": false}, "notes_on_the_results": {"notes": ["Every transition is moved up by 0.91 eV, which makes the least direct gap 3.48 eV, as in HSE06. That is also its band gap.", "The transition across r²SCAN+U+rVV10's least direct gap, at a point near k = (0.67, −0.33, 0.33), is weak: its Kane energy 2|p|²/m is 0.21 eV, as a mean over polarisations (0.31 across c and 0.00 along c). The first transition at that point whose mean Kane energy is 1 eV or more lies 1.37 eV higher. But absorption is strong just above that gap, so the transition across the least direct gap doesn't describe the edge.", "Some polarisation reaches 1 per μm at 3.48 eV, but from 3.73 to 4.09 eV none does, and only at 4.24 eV do they all. By axis, it is first reached at 3.48 eV across c and 4.09 eV along c. In between, the strongest absorption falls back to 0.00 per μm, at 4.00 eV.", "Up to 10 eV, the mean ε₂, smoothed by 0.1 eV, has peaks of 5.7 at 5.2 eV, 1.7 at 5.7 eV and 5.2 at 7.2 eV.", "A weaker band lies below the main absorption, and the onset at 1 per μm may be either's.", "The remaining notes are on the crystal's structure and ground state.", "The magnetic order is undecided, since the lowest states are too close to rank with confidence."]}, "run_times": {"this_property": ["HSE06 single point with band energies (9 atoms, 24 k-points, bands at 3 k-points, spin-polarised): 75 s on 16 vCPUs (Intel Xeon).", "r²SCAN+U+rVV10 single point with independent-particle optics (9 atoms, 150 k-points, 75-point k-mesh for the optics, 100 bands, k·p interpolation between the k-points, spin-polarised): 2.6 min on 4 vCPUs (Intel Xeon).", "r²SCAN+U+rVV10 single point with independent-particle optics (9 atoms, 150 k-points, 1 k-point for the optics, 27 empty bands, spin-polarised): 3.5 min on 4 vCPUs (Intel Xeon).", "Together these used 44 vCPU-minutes."]}}